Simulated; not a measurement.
{"formula": "LiCuNp2O2Se2", "space_group": "P-4m2", "property": "refractive index and optical absorption", "method": {"name": "r²SCAN by independent particles, moved to HSE06's gap, without excitons, local fields, phonons or spin–orbit coupling", "program": "dft", "known_error": "We have no test on magnets, and in our tests on 54 other crystals with direct gaps over 1.2 eV, it missed the refractive index measured below the gap by 3% on average."}, "notes": ["Spin–orbit coupling, which is left out, splits a partly filled f shell, and may change the gap and this spectrum markedly.", "The onsets share the error of HSE06's gap. We have no test on such magnets, and in our tests on four magnetic dioxides of actinides HSE06 missed the measured gap by 0.3 eV on average.", "The remaining notes are on the crystal's structure and ground state.", "A partly filled 5f shell has several states in r²SCAN, and a calculation can end in one that is up to 0.1 eV per atom above the lowest, with another gap and another ranking of the magnetic orders.", "The ground state's moments on neptunium are the spins alone, without the orbital moments that spin–orbit coupling brings. The real moments on neptunium, and their order, may be quite different, or they may vanish.", "r²SCAN puts the filled 5f levels of neptunium too high and the empty ones too low, so the real gap may be much wider than r²SCAN's.", "r²SCAN can choose the wrong magnetic order, or give one to a crystal that really has none."], "caution": "Some of these results are doubtful; see the notes after them.", "values": {"refractive_index_at_long_wavelengths": 2.6, "electronic_permittivity": 6.79, "refractive_index_at_589_nm": 2.87, "refractive_index_at_589_nm_by_polarisation": {"across c": 2.94, "along c": 2.73}, "birefringence_at_long_wavelengths": 0.154, "birefringence_at_589_nm": 0.259, "abbe_number": null, "onset_of_direct_absorption_at_1_per_μm_eV": 2.42, "onset_above_band_gap_eV": 0.1, "onset_of_direct_absorption_at_10_per_μm_eV": 2.57, "direct_absorption_at_589_nm_per_μm": 0, "efficiency_of_an_ideal_solar_cell_0.5_μm_thick_by_direct_absorption_percent": 13.7}, "structure": {"cell": {"a": 3.973, "c": 8.763}, "sites": [["Li", "1a", 0, 0, 0], ["Cu", "1b", 0.5, 0.5, 0], ["Np", "2g", 0, 0.5, 0.3574], ["O", "1c", 0.5, 0.5, 0.5], ["O", "1d", 0, 0, 0.5], ["Se", "2g", 0, 0.5, 0.8275]], "relaxed_in": "r²SCAN", "starting_structure": "a calculated one from the Open Quantum Materials Database"}, "ground_state": {"method": "r²SCAN", "program": "dft", "energy_above_hull_meV_per_atom": 70, "magnetic_order": "antiferromagnetic"}, "notes_on_the_results": {"notes": ["Every transition is moved up by 1.24 eV, which makes the least direct gap 2.36 eV, as in HSE06. The band gap in HSE06 is 2.32 eV, and without phonons nothing is absorbed between the two.", "The transition across r²SCAN's least direct gap is forbidden or nearly so: its Kane energy 2|p|²/m is under 0.01 eV. The first transition at that point whose mean Kane energy is 1 eV or more lies 2.78 eV higher.", "The polarisations' onsets lie close together: their spread, from where one reaches 1 per μm to where all do, is 0.01 eV.", "Up to 9 eV, the mean ε₂, smoothed by 0.1 eV, has peaks of 3.3 at 2.7 eV, 4.2 at 3.3 eV and 8.0 at 7.1 eV.", "The mean index rises by 0.4221 from 656 to 486 nm, for an Abbe number of 4.4, which doesn't count, since the crystal absorbs at or near those wavelengths.", "Sunlight (AM1.5G) offers 8.7 mA/cm² above the band gap of 2.32 eV, of which a film 500 nm thick on a mirror, with no reflection at its front, absorbs 7.4. With only the radiative loss of a perfect absorber with that gap, a film's efficiency would be 13.7%. That is as uncertain as the absorption near the edge.", "The shift exceeds the gap that it corrects, so the strength of the absorption near the edge is uncertain. Where that absorption is strong, the index is uncertain too, even at long wavelengths. In a magnet one shift for all transitions is crude, and those within an ion's own shell, which colour many such crystals, are missing. With Np, spin–orbit coupling could lower the edge by anything from almost nothing to about 1.2 eV, and no value from this spectrum is corrected for that. If p, d or f levels of Np form a band edge, spin–orbit coupling mixes them, which can brighten a weak or forbidden transition, though not one that parity forbids. r²SCAN misplaces the f levels of Np, so the transitions from or to them are unreliable.", "The order of its spins splits polarisations that the given structure makes alike, so the spread of the onsets is unsure, and the birefringence may owe something to that order."]}, "run_times": {"this_property": ["HSE06 single point with band energies, 2 runs (16 atoms, 24 k-points, bands at 6 k-points, spin-polarised): 14 to 22 min each on 16 vCPUs (Intel Xeon).", "PBEsol+U single point, with its SCF unconverged (16 atoms, 8 k-points, spin-polarised): 59 s on 4 vCPUs (Intel Xeon).", "PBEsol+U single point, 2 runs (16 atoms, 8 k-points, spin-polarised): 27 s to 4.7 min each on 4 vCPUs (Intel Xeon).", "PBEsol+U search for the lowest filling of the orbitals (16 atoms, 8 k-points, spin-polarised, light settings): 3.8 min on 4 vCPUs (Intel Xeon).", "r²SCAN single point with independent-particle optics, 2 runs (16 atoms, 150 k-points, spin-polarised): 2.3 min (1 k-point for the optics, 70 empty bands) and 18 min (104 empty bands, k·p interpolation between the k-points) on 16 vCPUs (Intel Xeon).", "Together these used 15 vCPU-hours."]}}